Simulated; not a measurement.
{"formula": "MgNi2O3", "space_group": "Immm", "property": "infrared spectrum", "method": {"name": "r²SCAN+U (U = 2.4 eV on Ni), from the harmonic vibrations at Γ and the Born charges, with those charges from Berry phases, and with the electronic permittivity in HSE06", "program": "dft", "known_error": "In our tests of r²SCAN on 200 measured infrared and Raman lines of 41 crystals, half of the frequencies were within 1.6% and nine in ten within 7%, soft ones worst, but no intensity was compared with a measurement; none of those tests was on a magnet."}, "notes": ["By symmetry, the optical modes are 2Ag + 2B2g + 2B3g, seen in Raman spectra alone; and 3B1u + 3B2u + 3B3u, seen in infrared spectra alone.", "Only a few kinds of bond are examined in naming a mode's motion, so it may also stretch others.", "The magnetic order has less symmetry than the atoms, and the modes are averaged over its domains, so any splitting that it causes is left out.", "The lines are at their harmonic, transverse frequencies. Stability away from Γ wasn't calculated. Intensities are areas, averaged over directions and for a mole of the formula as it's written. A relative one has the largest as 100, and is null where symmetry forbids the line. Brackets give the direction of the field that is absorbed. Only the main shares of the kinetic energy are given.", "The remaining notes are on the crystal's structure and ground state.", "In our tests on oxides of divalent Mn or Ni, the gap in r²SCAN with a U was mostly too narrow, by up to 1.8 eV.", "r²SCAN+U can choose the wrong magnetic order, or give one to a crystal that really has none."], "caution": "Some of these results are doubtful; see the notes after them.", "values": {"infrared_active_lines": 9, "strongest_line_cm-1": 403, "its_intensity_km_per_mol": 1116, "total_intensity_km_per_mol": 3395, "highest_polar_longitudinal_frequency_cm-1": 640, "lines": [{"frequency_cm-1": 208, "symmetry": "B2g", "relative_intensity": null, "raman_active": true, "kinetic_energy": "Ni 97%"}, {"frequency_cm-1": 245, "symmetry": "B3g", "relative_intensity": null, "raman_active": true, "kinetic_energy": "Ni 96%"}, {"frequency_cm-1": 259, "symmetry": "B3u (∥ a)", "relative_intensity": 0, "raman_active": false, "kinetic_energy": "Mg 65%, Ni 25%"}, {"frequency_cm-1": 271, "symmetry": "Ag", "relative_intensity": null, "raman_active": true, "kinetic_energy": "Ni 100%"}, {"frequency_cm-1": 311, "symmetry": "B2u (∥ b)", "relative_intensity": 0, "raman_active": false, "kinetic_energy": "Mg 58%, Ni 28%"}, {"frequency_cm-1": 351, "symmetry": "B1u (∥ c)", "relative_intensity": 12, "raman_active": false, "kinetic_energy": "Mg 40%, Ni 36%, O 24%"}, {"frequency_cm-1": 389, "symmetry": "B3u (∥ a)", "relative_intensity": 40, "raman_active": false, "kinetic_energy": "O 91%", "motion": "stretches Ni–O"}, {"frequency_cm-1": 396, "symmetry": "B2g", "relative_intensity": null, "raman_active": true, "kinetic_energy": "O 97%"}, {"frequency_cm-1": 403, "symmetry": "B2u (∥ b)", "relative_intensity": 100, "raman_active": false, "kinetic_energy": "O 71%, Mg 18%", "motion": "stretches Ni–O"}, {"frequency_cm-1": 403, "symmetry": "B1u (∥ c)", "relative_intensity": 91, "raman_active": false, "kinetic_energy": "O 51%, Mg 47%", "motion": "stretches Mg–O and Ni–O"}, {"frequency_cm-1": 417, "symmetry": "B3u (∥ a)", "relative_intensity": 60, "raman_active": false, "kinetic_energy": "O 74%, Mg 21%", "motion": "stretches Mg–O and Ni–O"}, {"frequency_cm-1": 457, "symmetry": "B3g", "relative_intensity": null, "raman_active": true, "kinetic_energy": "O 96%", "motion": "stretches Ni–O"}, {"frequency_cm-1": 483, "symmetry": "B2u (∥ b)", "relative_intensity": 0, "raman_active": false, "kinetic_energy": "O 89%", "motion": "stretches Mg–O"}, {"frequency_cm-1": 502, "symmetry": "Ag", "relative_intensity": null, "raman_active": true, "kinetic_energy": "O 100%"}, {"frequency_cm-1": 509, "symmetry": "B1u (∥ c)", "relative_intensity": 0, "raman_active": false, "kinetic_energy": "O 99%", "motion": "stretches Ni–O"}]}, "structure": {"cell": {"a": 2.97, "b": 4.188, "c": 8.854}, "sites": [["Mg", "2a", 0, 0, 0], ["Ni", "4i", 0, 0, 0.3326], ["O", "2d", 0.5, 0, 0.5], ["O", "4j", 0.5, 0, 0.166]], "relaxed_in": "r²SCAN+U (U = 2.4 eV on Ni)", "starting_structure": "a calculated one from the Open Quantum Materials Database"}, "ground_state": {"method": "r²SCAN+U", "program": "dft", "energy_above_hull_meV_per_atom": 3, "magnetic_order": "antiferromagnetic"}, "notes_on_the_results": {"notes": ["The field's k-mesh was a little too coarse. So HSE06's response is corrected by half of the change that PBEsol+U shows from that mesh to a converged one, since HSE06's electronic permittivity changed by about that share in our tests. Uncorrected, the mean electronic permittivity is 4.25. In our tests HSE06's electronic permittivity was 5% below the measured one in MnO, and 7 to 25% below PBEsol+U's in four oxides.", "The second strongest line, at 403 cm⁻¹, is 91% as strong as the strongest, so a small error could make them change places.", "The Born charges, as means over directions and each element's atoms, are 2.14 for Mg, 2.06 for Ni and −2.09 for O. A line's dipole needn't follow from the mean Born charges, since their principal values run from −2.34 to −1.57 for O."]}, "run_times": {"this_property": ["r²SCAN+U finite-difference Γ-point phonons with their ground state (12 atoms, 120 k-points, spin-polarised): 11 min on 16 vCPUs (AMD EPYC).", "r²SCAN+U single point with Berry-phase polarisation, 13 runs (12 atoms, 8×8×8 k-mesh, spin-polarised): 70 s to 3.2 min each on 16 vCPUs (AMD EPYC), summing to 27 min.", "HSE06 single point (12 atoms, 25 k-points, spin-polarised): 14 s on 16 vCPUs (AMD EPYC).", "HSE06 DFPT permittivity and Born charges with their ground state (12 atoms, 25 k-points, spin-polarised): 10 min on 16 vCPUs (AMD EPYC).", "PBEsol+U single point (12 atoms, 120 k-points, spin-polarised): 12 s on 4 vCPUs (AMD EPYC).", "PBEsol+U single point (12 atoms, 400 k-points, spin-polarised): 11 s on 16 vCPUs (AMD EPYC).", "PBEsol+U single point with band energies, 2 runs (12 atoms, 400 k-points, spin-polarised): 11 s (bands at 45 k-points) and 13 s (bands at 169 k-points) on 16 vCPUs (AMD EPYC).", "PBEsol+U DFPT permittivity and Born charges with their ground state (12 atoms, 25 k-points, spin-polarised): 68 s on 4 vCPUs (AMD EPYC).", "PBEsol+U DFPT permittivity and Born charges with their ground state (12 atoms, 120 k-points, 320-point k-mesh for the field's response in a reduced basis, spin-polarised): 4.5 min on 16 vCPUs (AMD EPYC).", "Together these used 14 vCPU-hours."]}}